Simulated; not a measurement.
{"formula": "SrPdCuSb2", "space_group": "P4/nmm", "property": "orbital make-up of the electronic states", "method": {"name": "r²SCAN, with Löwdin's projections of the states", "program": "our DFT code", "known_error": "In our tests on 61 crystals, our DFT code and VASP agreed within 0.05 eV on a centre and 1 point on a share nine times in ten, but another choice of orbitals often changes a share by 10 to 60% of itself, and typically moves a centre by 0.1 eV, or by 0.3 for an early metal's d and 0.7 for a metal's p."}, "notes": ["Our DFT code projects the states on free atoms' orbitals, made orthogonal by Löwdin's method, and our own script averages over energy, so counts and shares are approximate.", "A shell's centre is the mean energy of the middle 80% of its filled states, over all its element's atoms, and its marks are the means around their 10% and 90% points. Its count includes its share of the bonds, so a formally empty shell has one too.", "Energies are from the Fermi level, and states are counted down to −12 eV, or −17 for Sb 5s and Sb 5p. A shell may have gaps between its marks, so its centre is a mean and needn't be a level. Weight in a distant band can pull a mark far out, and the centre too.", "Densities of states are of both spins, and are converged to about 5%, except beside narrow peaks and in dips. Those at the Fermi level are averaged over about 0.1 eV, so beside a steep edge they take in its tail.", "The rest of the states lies in shells that aren't named, such as most elements' outer s, or in no orbital, as between the atoms. Most metals' empty p shells aren't projected on, so their neighbours' counts and shares take in part of that weight.", "The empty d shell of Sr is projected on for the shares, and not for the counts.", "The d shell of Sr is wide enough to take in part of the neighbours' states, so its weight at the Fermi level can be too high.", "These states are calculated without spin–orbit coupling, which would split Sb 5p."], "values": {"filled_shells": {"Pd 4d": {"electrons_per_atom": 9.4, "centre_eV": -3.48, "lower_mark_eV": -5.0, "upper_mark_eV": -1.8}, "Cu 3d": {"electrons_per_atom": 9.8, "centre_eV": -2.98, "lower_mark_eV": -3.8, "upper_mark_eV": -2.0}, "Sb 5s": {"electrons_per_atom": 1.7, "centre_eV": -9.6, "lower_mark_eV": -11.3, "upper_mark_eV": -3.6}, "Sb 5p": {"electrons_per_atom": 3.9, "centre_eV": -3.22, "lower_mark_eV": -5.6, "upper_mark_eV": -0.7}}, "states_at_the_fermi_level_per_eV_per_atom": 0.34, "mean_states_per_eV_per_atom_in_ranges_from_the_fermi_level": {"−1.5 to 0 eV": 0.5, "−0.3 to 0 eV": 0.35, "0 to 0.3 eV": 0.34, "0 to 1.5 eV": 0.24}, "shares_at_the_fermi_level_percent": {"Sb 5p": 53, "Pd 4d": 17, "Sr 4d": 12, "Cu 3d": 8, "Sb 5s": 4, "the rest": 7}, "states_at_the_fermi_level_per_eV_per_atom_of_its_element": {"Sr 4d": 0.21, "Pd 4d": 0.28, "Cu 3d": 0.14, "Sb 5s": 0.033, "Sb 5p": 0.45}}, "structure": {"origin_choice": 2, "cell": {"a": 4.572, "c": 11.008}, "sites": [["Sr", "2c", 0.25, 0.25, 0.2397], ["Pd", "2c", 0.25, 0.25, 0.6318], ["Cu", "2a", 0.75, 0.25, 0], ["Sb", "2b", 0.75, 0.25, 0.5], ["Sb", "2c", 0.25, 0.25, 0.8743]], "relaxed_in": "r²SCAN", "starting_structure": "a calculated one, made by putting other elements into a structure from the Materials Project or the Crystallography Open Database and relaxing it with the learned potential PET-OMat"}, "ground_state": {"method": "r²SCAN", "program": "our DFT code", "energy_above_hull_meV_per_atom": 10, "magnetic_order": "none"}, "notes_on_the_results": {"notes": ["Within 1.5 eV of the Fermi level the density of states, per eV and atom and averaged over about 0.1 eV, is highest (0.70) at −1.30 eV. Within 1.5 eV of the Fermi level it is lowest (0.12) at the upper end of that range."]}, "run_times": {"this_property": ["Our DFT code, r²SCAN single point with density of states, 2 runs (10 atoms, 256 k-points, 1,176-point k-mesh for the density of states): 25 to 26 s each on 16 vCPUs (AMD EPYC).", "Of these, the runs added for the analysis of the shells (methods run: r²SCAN) used 6.7 vCPU-minutes.", "Of these, the runs added for the analysis of the Fermi level (methods run: r²SCAN) used 6.9 vCPU-minutes.", "A calculation may also rest on runs that weren't added for it."]}}